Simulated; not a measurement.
{"formula": "Au5Sb", "space_group": "Cmmm", "property": "optical response and colour of a metal", "method": {"name": "r²SCAN", "program": "dft", "known_error": "In our tests on 21 metals, its reflectance near 633 nm missed the measured one by 4 percentage points in the median, but by 19 to 28 in copper, TiN and AuAl₂, and in an earlier test by 38 in VN."}, "notes": ["The spectrum is that of independent particles, without local fields or spin–orbit coupling. The free electrons' damping isn't calculated, but taken as 0.1 eV. The transitions between bands are smeared by 0.1 eV, and their lifetimes, which would smooth peaks and dips, are left out.", "A reflectance is a flat surface's at normal incidence, and the colour is that of its mirror reflection in daylight. They and ε are means over polarisations. The film is free-standing and has that mean ε, and the sunlight is AM1.5G. The sphere is far smaller than the wavelength, and a value for a range is a mean over photon energy.", "r²SCAN puts the filled d bands of Au too high, so any transitions from them begin too low, in a true metal by some tenths of an eV.", "The lowest plasmon is taken as the first energy at which ε₁ rises through zero with an ε₂ under 2, or under 5 if that zero is sharp."], "caution": "The crystal's structure or ground state is in some doubt; see the notes after the results.", "structure": {"cell": {"a": 4.321, "b": 12.687, "c": 4.112}, "sites": [["Au", "2a", 0, 0, 0], ["Au", "4i", 0, 0.3282, 0], ["Au", "4j", 0, 0.1686, 0.5], ["Sb", "2c", 0.5, 0, 0.5]], "relaxed_in": "r²SCAN", "starting_structure": "a calculated one from the Alexandria database"}, "values": {"unscreened_plasma_energy_of_free_electrons_eV": 6.13, "least_unscreened_plasma_energy_over_polarisations_eV": 5.56, "polarisation_of_plasmon_and_onset": "along a", "lowest_plasmon_eV": null, "interband_onset_eV": null, "reflectance_percent": {"450 nm": 62, "550 nm": 72, "633 nm": 72, "650 nm": 72}, "permittivity_at_633_nm": {"ε1": -17, "ε2": 22}, "interband_ε2": {"0.5 eV": 75, "0.75 eV": 56, "1 eV": 50, "1.25 eV": 39, "1.5 eV": 32, "2 eV": 21, "3 eV": 9.0, "5 eV": 6.0}, "plasmonic_quality_−ε1/ε2_at_633_nm": 0.77, "colour_CIELAB": {"L*": 88, "a*": -2, "b*": 8, "C*": 8}, "sunlight_absorbed_by_an_opaque_piece_percent": 28, "daylight_through_a_10_nm_film_percent": 23, "width_of_hyperbolic_range_eV": 0.0, "absorption_of_a_small_sphere_in_water_um2_per_um3": {"400 to 700 nm": 18, "700 to 1350 nm": 3.2}, "mean_interband_ε2_from_800_to_2500_nm": 48}, "ground_state": {"method": "r²SCAN", "program": "dft", "energy_above_hull_meV_per_atom": 102, "magnetic_order": "none"}, "notes_on_the_results": {"notes": ["The free electrons' plasma energy is 6.13 eV (6.8 along a, 5.6 along b and 6.0 along c). The plasmon is given for light polarised along a, where the crystal conducts best. That polarisation's ε₁ first rises through zero at 10.76 eV, but with an ε₂ of 2.1 that is too damped to count as a plasmon. With such a loss a zero counts only if its width is under a fifth of its energy, and this one's width is 5.19 eV. That polarisation has no plasmon up to 23 eV.", "For light polarised along a, the ε₂ of the transitions between bands is already over 1 at 0.3 eV, the lowest energy that is looked at, so no onset is given.", "At 633 nm, depending on the polarisation, it reflects 74% along a, 71% along b and 72% along c, a contrast of 3 points.", "The absorption of a small sphere of it in water has no strong, clear peak between 0.5 and 5 eV, but rises to 77 μm² per μm³ by 5 eV. The sphere's plasmon needs ε₁ near −3.5 and a small ε₂.", "The remaining notes are on the crystal's structure and ground state.", "Another structure of this formula, one from Alexandria in space group P-62m, lies 18 meV per atom below the crystal."]}, "run_times": {"this_property": ["r²SCAN single point with independent-particle optics (6 atoms, 540 k-points, 270-point k-mesh for the optics, 91 bands, k·p interpolation between the k-points): 64 s on 4 vCPUs (AMD EPYC)."]}}